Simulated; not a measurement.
{"formula": "SrIn1.25Y0.75O4", "space_group": "Pnma", "property": "random alloy", "of": {"alloy": "Sr(In1-xYx)2O4", "x": 0.375}, "method": {"name": "r²SCAN on a special quasirandom cell of 112 atoms, at 0 K and without the entropy of mixing; the gap is HSE06's without spin–orbit coupling, self-consistent on one k-point, plus what a dense mesh adds in the end members, and with degenerate band edges averaged", "program": "The DFT code, and icet 4.0 for the arrangement", "known_error": "In our tests on crystals other than halides to which it gave 4 to 6 eV, HSE06 missed 14 measured band gaps by 0.4 eV on average, nearly always too narrow, and 28 edges of absorption by as much, either way."}, "notes": ["The distances are means over each shared site's 6 nearest atoms.", "Y is spread evenly over 2 kinds of site, though real atoms may prefer one.", "Coordinates of k are in the reciprocal axes of the conventional cell."], "caution": "Some of these results are doubtful; see the notes after them.", "structure": {"cell": {"a": 9.957, "b": 3.321, "c": 11.687}, "sites": [["Sr", "4c", 0.2458, 0.25, 0.1511], [{"In": 0.625, "Y": 0.375}, "4c", 0.0727, 0.25, 0.3884], [{"In": 0.625, "Y": 0.375}, "4c", 0.0794, 0.25, 0.8921], ["O", "4c", 0.0793, 0.25, 0.5752], ["O", "4c", 0.2907, 0.25, 0.8306], ["O", "4c", 0.3775, 0.25, 0.5214], ["O", "4c", 0.4809, 0.25, 0.2824]], "relaxed_in": "r²SCAN", "starting_structure": "one between the relaxed SrIn2O4 and SrY2O4, both begun in the structure of SrIn2O4, which is a measured one from the Crystallography Open Database"}, "values": {"band_gap_eV": 4.16, "band_gap_with_spin_orbit_eV": 4.16, "gap_type": null, "bowing_at_this_x_eV": null, "end_members_gaps_in_this_structure_eV": {"SrIn2O4": 3.46, "SrY2O4": 5.31}, "mixing_energy_meV_per_atom": 16.2, "interaction_parameter_eV_per_shared_site": 0.242, "formation_energy_eV_per_atom": -2.745, "density_g_per_cm3": 6.22, "volume_Å3_per_atom": 13.8, "volume_above_vegards_law_percent": 0.2, "mean_nearest_neighbour_distances_Å": {"In–O": 2.22, "Y–O": 2.27}}, "ground_state": {"method": "r²SCAN", "program": "dft", "energy_above_hull_meV_per_atom": 16}, "notes_on_the_results": {"notes": ["The valence top has only 43% of its weight near k = (0, 0.19, 0.41), unlike an end member's, so the gap counts as neither direct nor indirect. It may be narrower in a larger cell.", "The bowing has no value, since a band edge is unlike the end members'. Taken as they stand, the gaps would give 0.23 eV.", "That figure is of the gap from near k = (0, 0.19, 0.41) to Γ, which is 3.46 eV in SrIn2O4 and 5.46 in SrY2O4.", "The structure is the supercell's average, in SrIn2O4's symmetry, and the atoms lie up to 0.10 Å from its sites. A learned potential took the relaxation's first steps, and DFT finished it.", "The formation energy is relative to fcc Sr (ferromagnetic in r²SCAN, unlike the real metal; the moments lower that metal by about 8 meV per Sr atom), hcp Y (ferromagnetic in r²SCAN, unlike the real metal; the moments lower that metal by about 40 meV per Y atom), tetragonal In and O₂ molecules."]}, "run_times": {"this_property": ["r²SCAN single point (28 atoms, 24 k-points, spin-polarised): 6 s on 16 vCPUs (AMD EPYC).", "r²SCAN single point (28 atoms, 108 k-points): 46 s on 4 vCPUs (Intel Xeon Platinum 8259CL).", "r²SCAN relaxation (28 atoms, 24 k-points, 4 steps): 37 s on 4 vCPUs (Intel Xeon Platinum 8175M).", "r²SCAN single point with band energies (28 atoms, 24 k-points, bands at 71 k-points): 15 s on 16 vCPUs (Intel Xeon).", "r²SCAN single point with band energies, 2 runs (28 atoms, 24 k-points): 19 s (bands at 37 k-points) and 28 s (bands at 10 k-points) on 4 vCPUs.", "The learned potential PET-MAD, first guess at the structure, which DFT may not use (28 atoms): 13 s on 4 vCPUs (AMD EPYC).", "r²SCAN single point, 4 runs (28 atoms): from 15 s (32 k-points) to 29 s (20 k-points, spin-polarised) on 4 vCPUs (AMD EPYC), summing to 88 s.", "r²SCAN single point (28 atoms, 96 k-points): 11 s on 16 vCPUs (AMD EPYC).", "r²SCAN relaxation, 4 runs: from 7 s (28 atoms, 12 k-points, 6 steps) to 67 s (112 atoms, 2×2×2 k-mesh, 5 steps) on 16 vCPUs (AMD EPYC), summing to 91 s.", "r²SCAN single point with band energies, 2 runs: 15 s (28 atoms, 24 k-points, bands at 66 k-points) and 49 s (112 atoms, 1 k-point, bands at 7 k-points) on 16 vCPUs (AMD EPYC).", "r²SCAN single point with band energies, 3 runs (28 atoms): from 13 s (4 k-points, bands at 5 k-points) to 14 s (24 k-points, bands at 4 k-points) on 4 vCPUs (AMD EPYC), summing to 40 s.", "The learned potential PET-MAD, relaxations of the shaken end members, with the choice of their supercell (112 atoms): 59 s on 4 vCPUs (AMD EPYC).", "HSE06 single point with band energies, 4 runs (28 atoms, bands at 5 k-points): from 23 s (24 k-points) to 49 s (4 k-points) on 16 vCPUs (AMD EPYC), summing to 2.4 min.", "icet and the learned potential PET-MAD, search for a special quasirandom structure, and its relaxation to start DFT from (112 atoms): 68 s on 4 vCPUs (AMD EPYC).", "r²SCAN+SOC single point with band energies, 2 runs (28 atoms, 4 k-points, bands at 5 k-points): 11 to 12 s each on 16 vCPUs (AMD EPYC).", "HSE06 single point with unfolded bands (112 atoms, 1 k-point, bands at 5 k-points): 40 min on 16 vCPUs (AMD EPYC).", "Together these used 13 vCPU-hours.", "Its runs, timed or not, include those on its pure end members."]}}